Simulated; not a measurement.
{"formula": "Nd2CoPtO6", "space_group": "P2_1/c", "property": "altermagnetism and spin splitting", "method": {"name": "r²SCAN+U (U = 2.3 eV on Co)", "program": "our DFT code", "known_error": "Its classing of a given order agreed with a second analysis for all 137 antiferromagnets in our tests, so it is as sure as the calculated order and structure."}, "notes": ["These values belong to the calculated collinear order, which may well not be the real one, and another order would have others.", "The class leaves out the moments of the 4f electrons that are held in the core, and so holds only while those have no order of their own.", "The values leave out spin–orbit coupling.", "The remaining notes are on the crystal's structure and ground state.", "Nd is calculated as trivalent, with its 4f electrons held in the core, so their moment and levels are left out. Its PAW file is pslibrary's, regenerated with an added f projector that was set by agreement with VASP.", "VASP's runs for spin–orbit coupling didn't start from the ground state's filling of the orbitals, and with a U they may have ended in others.", "In our tests on oxides, the gap in r²SCAN with a U missed measured ones by 0.5 eV on average, and was about as often too wide as too narrow.", "The ground state's values with spin–orbit coupling are our DFT code's without it, plus the changes that VASP finds in r²SCAN+U, since our DFT code can't add it with our PAW files that hold 4f electrons in the core.", "r²SCAN+U can choose the wrong magnetic order, or give one to a crystal that really has none."], "structure": {"cell": {"a": 5.44, "b": 5.801, "c": 9.505, "beta": 124.87}, "sites": [["Nd", "4e", 0.2695, 0.067, 0.7501], ["Co", "2a", 0, 0, 0], ["Pt", "2d", 0.5, 0, 0.5], ["O", "4e", 0.151, 0.0314, 0.2511], ["O", "4e", 0.2469, 0.6953, 0.0498], ["O", "4e", 0.363, 0.2047, 0.0524]], "relaxed_in": "r²SCAN+U (U = 2.3 eV on Co)", "starting_structure": "a calculated one from the Open Quantum Materials Database"}, "values": {"is_altermagnet_without_4f_moments": false, "largest_spin_moment_within_a_sphere_without_4f_moments_μB": 2.55, "best_other_order_less_best_altermagnet_meV_per_magnetic_atom": -2.6}, "ground_state": {"method": "r²SCAN+U", "program": "our DFT code", "energy_above_hull_meV_per_atom": 0, "magnetic_order_without_4f_moments": "antiferromagnetic"}, "notes_on_the_results": {"notes": ["In the calculated order, spins are opposed in all of the Co–Co pairs at 5.44 Å and in half at 5.57 Å. The real crystal's pattern can be another.", "It isn't an altermagnet, since a translation takes one spin's atoms to the other's, which makes the two spins' bands the same at every k-point. Of the orders that were searched, the best altermagnet lies 2.6 meV per Co higher. That compares the best order of each sort on the structure and k-points of the search's rougher runs, and so leaves out what each gains by relaxing."]}}